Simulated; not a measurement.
{"formula": "MgAg6In2", "space_group": "P4_2/mnm", "property": "Bader charges", "method": {"name": "r²SCAN, with Bader's analysis of the density", "program": "our DFT code", "known_error": "In our tests on over 100 crystals, our DFT code's and VASP's mean charges of an element differed by 0.01 e in the median, and by about 0.3 e at most, in perchlorates, where our DFT code's match a calculation with all the electrons."}, "notes": ["Sites are numbered by element in the order of the structure's list, and are given only where an element's atoms differ by 0.05 e or more.", "A Bader charge is not an oxidation state: in a salt it's usually smaller, and in an alloy it also counts how the atoms share the space.", "Our own script averages the atoms' charges, and gives any maximum of the density on a bond between two like atoms of a non-metal or metalloid to those atoms.", "Electrons between the atoms, as in an electride, count as an atom's unless the density has a maximum there."], "structure": {"cell": {"a": 8.741, "c": 4.343}, "sites": [["Mg", "2a", 0, 0, 0], ["Ag", "4f", 0.3433, 0.3433, 0], ["Ag", "8i", 0.0088, 0.3338, 0], ["In", "4g", 0.3201, 0.6799, 0]], "relaxed_in": "r²SCAN", "starting_structure": "a calculated one from the Alexandria database"}, "values": {"mean_charges_e": {"Mg": 1.56, "Ag": -0.32, "In": 0.18}, "charges_of_unlike_sites_e": {"Ag1": -0.44, "Ag2": -0.26}, "mean_basin_volumes_Å3": {"Mg": 6.3, "Ag": 19.8, "In": 20.3}}, "ground_state": {"method": "r²SCAN", "program": "our DFT code", "energy_above_hull_meV_per_atom": 15, "magnetic_order": "none"}, "run_times": {"this_property": ["Our DFT code, r²SCAN single point with Bader charges (18 atoms, 256 k-points): 1.7 min on 4 vCPUs (Intel Xeon)."]}}